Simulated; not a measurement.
{"formula": "AgPF6", "space_group": "R-3m", "property": "effective masses", "method": {"name": "r²SCAN+rVV10 without spin–orbit coupling or phonons, as the bare bands' conductivity masses, averaged over each edge's carriers at 300 K", "program": "The DFT code and BoltzTraP2 26.3.1", "known_error": "We have no test on bands as narrow as its holes', whose masses depend strongly on the functional, and whose real carriers often hop as small polarons, while in our tests the electrons' masses of 12 semiconductors were 8% off HSE06's."}, "notes": ["A carrier's mass is the harmonic mean over directions.", "The distance to the next band is the least at one k-point, among the states within 0.1 eV of the edge.", "Coordinates of k are in the reciprocal axes of the conventional cell.", "The remaining notes are on the crystal's structure and ground state.", "r²SCAN+rVV10 puts Cu's and Ag's filled d levels too high, so such a compound's gap is typically 1 to 2 eV too narrow, and can close."], "caution": "The crystal's structure or ground state is in some doubt; see the notes after the results.", "values": {"electron_mass_mₑ": 0.59, "electron_density_of_states_mass_mₑ": 0.58, "effective_density_of_conduction_states_at_300_K_per_cm3": 1.1e+19, "conduction_bottom_at": "Γ", "distance_to_the_next_conduction_band_eV": "over 5", "hole_mass_mₑ": 16, "hole_masses_by_direction_mₑ": {"in the ab plane": 15, "along c": 20}, "hole_density_of_states_mass_mₑ": 34, "effective_density_of_valence_states_at_300_K_per_cm3": 5e+21, "valence_top_at": "zone-boundary point k = (0.5, 0, 0.5)", "distance_to_the_next_valence_band_eV": 0.0}, "structure": {"cell": {"a": 6.956, "c": 6.546}, "sites": [["Ag", "3a", 0, 0, 0], ["P", "3b", 0, 0, 0.5], ["F", "18h", 0.1091, 0.8909, 0.6439]], "relaxed_in": "r²SCAN+rVV10", "starting_structure": "a calculated one from the Alexandria database"}, "ground_state": {"method": "r²SCAN+rVV10", "program": "dft", "energy_above_hull_meV_per_atom": 0, "magnetic_order": "none"}, "notes_on_the_results": {"notes": ["Electrons, whose edge lies at Γ: 0.59 mₑ in all directions. Their density-of-states mass, with all bands and valleys, is 0.58 mₑ. At the edge's own wavevector, the next band lies 5.62 eV higher. Among the states within 0.1 eV of the edge, that vertical distance falls to about 5.41 eV.", "The remaining notes are on the crystal's structure and ground state.", "The crystal's relaxation began in space group C2/m with 8 atoms in the primitive cell, and ended within 0.03 Å of the higher symmetry of space group R-3m.", "The crystal's strongest bonds, judged by their lengths, formed layers before its relaxation, and now form a three-dimensional network."]}, "run_times": {"this_property": ["r²SCAN+rVV10 single point with band energies, 2 runs (8 atoms, 96 k-points): 9 s (bands at 172 k-points) and 9 s (bands at 155 k-points) on 4 vCPUs (AMD EPYC).", "r²SCAN+rVV10 single point with band energies, 3 runs (8 atoms, 96 k-points): from 5 s to 8 s (both of those: bands at 320 k-points) on 16 vCPUs (AMD EPYC), summing to 19 s.", "BoltzTraP2, band interpolation and Boltzmann transport (8 atoms, 6 bands, 592 irreducible k-points): 11 s on 4 vCPUs (Intel Xeon).", "Together these used 7.0 vCPU-minutes."]}}